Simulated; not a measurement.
{"formula": "RbTmS2", "space_group": "R-3m", "property": "large polarons", "method": {"name": "r²SCAN+rVV10, by Fröhlich's model and Feynman's solution of it, from the band masses, the Born charges and the vibrations at Γ, with the response to a field in r²SCAN", "program": "our DFT code", "known_error": "In our tests on six simple semiconductors and halides, the electrons' coupling lay within 20% of the value that follows from measurements in five (listed by Devreese, arXiv:cond-mat/0004497) and was half of it in CuCl (whose measured phonon we took from memory), and holes, edges of d or f bands and compounds of Pb, Bi or Po weren't tested; none of those tests used our PAW files with 4f in the core."}, "notes": ["With 4f held in the core, the band edges are those of the other electrons, and the real crystal may have a 4f level between them.", "Masses are in electron masses, at the polar phonons' energy from each band edge, and α is the Fröhlich coupling. The model leaves out short-range forces, which can trap a carrier whatever its α.", "Here k is in the reciprocal vectors of the cell that is given.", "The remaining notes are on the crystal's structure and ground state.", "Tm is calculated as trivalent, with its 4f electrons held in the core, so their moment and levels are left out. Its PAW file is pslibrary's, regenerated with an added f projector that was set by agreement with VASP.", "Tm's empty 4f level may really lie below the conduction band, and narrow the gap.", "The gap in r²SCAN+rVV10 is usually too narrow, unless a real 4f level lies inside it."], "structure": {"cell": {"a": 3.978, "c": 22.794}, "sites": [["Rb", "3a", 0, 0, 0], ["Tm", "3b", 0, 0, 0.5], ["S", "6c", 0, 0, 0.2304]], "relaxed_in": "r²SCAN+rVV10", "starting_structure": "a measured one from the Crystallography Open Database"}, "values": {"electron_frohlich_coupling": 1.9, "electron_polaron_binding_meV": 68, "electron_polaron_mass_m_e": 0.77, "hole_frohlich_coupling": 2.28, "hole_polaron_binding_meV": 81, "hole_polaron_mass_m_e": 1.3, "mean_longitudinal_polar_phonon_meV": 35}, "ground_state": {"method": "r²SCAN+rVV10", "program": "our DFT code", "energy_above_hull_meV_per_atom": 0, "magnetic_order_without_4f_moments": "none"}, "notes_on_the_results": {"notes": ["ε∞ is 4.48 and ε₀ is 10.7, and 1/ε∞ − 1/ε₀, as a mean over directions, is 0.128. The longitudinal polar modes that screen most lie between 29 and 37 meV.", "Electrons, at the zone-boundary point k = (0, 0.5, 1): the conductivity mass is 0.50, and α uses ⟨√m⟩² = 0.56. Summed over the polar modes, α is 1.90, and with a mean phonon of 35 meV the length √(ħ/2mω) is 14.0 Å. The polaron is bound by 67.9 meV, and its mass is 0.77. With the band's anisotropy, the coupling is taken to add to the polaron's mass as α = 2.16 would in a round band. By direction and band, the masses run from about 0.31 to 1.6 or more, so one mass stands for them only roughly.", "Holes, at Γ: the conductivity mass is 0.76, and α uses ⟨√m⟩² = 0.81, over 2 bands. Summed over the polar modes, α is 2.28, and with a mean phonon of 35 meV the length √(ħ/2mω) is 11.6 Å. The polaron is bound by 81.4 meV, and its mass is 1.3. With the band's anisotropy, the coupling is taken to add to the polaron's mass as α = 2.69 would in a round band. The bands' mixing, which is left out, would make the polaron heavier. By direction and band, the masses run from about 0.25 to 2.8 or more, so one mass stands for them only roughly."]}, "run_times": {"this_property": ["Our DFT code, r²SCAN+rVV10 finite-difference Γ-point phonons with their ground state (4 atoms, 100 k-points): 3.4 min on 4 vCPUs (AMD EPYC).", "Our DFT code, r²SCAN DFPT permittivity and Born charges with their ground state (4 atoms, 100 k-points, 240-point k-mesh for the field's response in a reduced basis, 1,920-point k-mesh for the sum of the electric susceptibility): 2.4 min on 4 vCPUs (AMD EPYC).", "Our DFT code, r²SCAN+rVV10 single point with band energies, 2 runs (4 atoms, 100 k-points): 9 s (bands at 98 k-points) and 9 s (bands at 56 k-points) on 4 vCPUs (AMD EPYC).", "Together these used 24 vCPU-minutes."]}}